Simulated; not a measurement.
{"formula": "InSbS3", "space_group": "Pnma", "property": "point defect", "of": {"defect": "F on S's site", "site": ["S", "4c", 0.3094, 0.25, 0.2082]}, "method": {"name": "r²SCAN+rVV10 supercell at one k-point, searched from several starting structures in PBEsol, corrected for its size, and set against HSE06's band edges, with the energies of the states that are stable or nearly so from a larger supercell of 120 atoms", "program": "VASP 6.6.1, with our DFT code for the band edges and the permittivity, and pydefect 0.10.1 for the correction", "known_error": "Twenty donors' levels were 0.15 eV from measured ones on average, but the seven deeper than 0.1 eV were 0.4 off and the worst 1.4; formation energies were 0.5 eV off for Schottky and Frenkel pairs, nearly all in halides, and a like calculation of neutral oxygen vacancies was 0.8 eV off; those tests had no larger supercell."}, "notes": ["Charges from +1 to −1 were calculated, in a supercell of 60 atoms whose images lie 10.1 Å apart. There, at one mean-value k-point, away from Γ, VASP relaxed 34 defect structures with PBEsol, and then, with r²SCAN+rVV10, the best at each charge that the defect held. A relaxation stops, often at its first step in the second functional, once it is predicted to gain under 4 meV more in the first or 8 meV in the second, and that gain is counted. One that runs out of steps may have up to 50 meV left. The size correction (after Kumagai and Oba) uses a static permittivity of 16 to 37 by axis. Each of three sites of S had its own search through the charges. The numbers here are for the site S3, on which the defect costs least in r²SCAN+rVV10, to within 0.05 eV, at a charge of −1.", "Only the nearest neighbours are listed, so longer bonds may be left out. An element's sites are numbered in the order in which the structure lists them.", "The remaining notes are on the crystal's structure and ground state.", "The gap in r²SCAN+rVV10 is typically 20 to 30% too narrow, by our tests."], "caution": "The crystal's structure or ground state is in some doubt; see the notes after the results.", "values": {"host_band_gap_eV": 2.14, "stable_charges": [1, -1], "further_charges_may_be_stable": true, "transition_levels": [{"charges": "+1/-1", "above_valence_band_eV": 1.66, "below_conduction_band_eV": 0.48}], "formation_energy_with_fermi_level_at_valence_band_top_eV": {"+1": -0.62, "0": 1.1, "-1": 2.69}, "formation_energy_with_fermi_level_in_mid_gap_eV": 0.45, "growth_for_these_energies": {"favours_the_defect": "most", "chemical_potentials_from_elements_at_0_K_eV": {"F": -3.38, "S": -0.53}, "in_equilibrium_with": ["elemental Sb", "solid InF₃ from the Materials Project"]}, "capture_of_a_carrier": {"charge_before": -1, "captures": "hole", "zero_phonon_line_eV": 1.59, "relaxation_energy_eV": 0.66, "mean_phonon_energy_meV": 17, "huang_rhys_factor": 39.6, "classical_barrier_to_nonradiative_capture_eV": 0.33, "emission_peak_if_radiative_eV": 0.93, "emission_width_at_300_K_eV": 0.44}}, "structure": {"cell": {"a": 9.325, "b": 3.824, "c": 13.277}, "sites": [["In", "4c", 0.1526, 0.25, 0.0438], ["Sb", "4c", 0.0268, 0.25, 0.6505], ["S", "4c", 0.001, 0.25, 0.8833], ["S", "4c", 0.1587, 0.25, 0.484], ["S", "4c", 0.3094, 0.25, 0.2082]], "relaxed_in": "r²SCAN+rVV10", "starting_structure": "a calculated one from the Materials Project"}, "ground_state": {"method": "r²SCAN+rVV10", "program": "our DFT code", "energy_above_hull_meV_per_atom": 0, "magnetic_order": "none"}, "notes_on_the_results": {"notes": ["Aligned by the mean electrostatic potential, HSE06's valence-band top lies 0.30 eV below r²SCAN+rVV10's, and its conduction-band bottom 0.21 eV above r²SCAN+rVV10's, whose gap is 1.62 eV with the supercell's settings. These values leave out spin–orbit coupling, which narrows the ground state's gap by 0.03 eV. Unless it is said below, a deep level stays put while those edges move, so its depth changes by that edge's shift.", "With r²SCAN+rVV10, VASP also relaxed the states that are stable or nearly so in a larger supercell, of 120 atoms whose images lie 14.8 Å apart, and corrected them likewise. That changed their energies by −0.10 eV at +1, −0.05 eV at 0, −0.05 eV at 0 with the electron trapped and −0.09 eV at −1. The results include those changes, while the structures, the relaxation that follows a capture and any other state's energy are the first cell's. Counting from the valence-band top, the first cell alone gave (+1/−1) at 1.65 eV.", "The level (+1/−1) takes more than one electron at once, but there the charge 0 lies 0.06 eV higher, so near that a negative U isn't shown.", "At a charge of +1, it has 1 In at 2.28 Å and 2 Sb at 2.44 to 2.46 Å, where S had 2 Sb at 2.56 Å and 1 In at 2.63 Å, and lies 0.7 Å off the site. At a charge of −1, it has 1 Sb at 2.04 Å and 1 In at 2.52 Å, where S had 2 Sb at 2.56 Å and 1 In at 2.63 Å (of which 1 Sb is now 3.49 Å away), and lies 1.0 Å off the site.", "At a charge of −1 the defect can capture a hole from the valence-band top, which frees 1.59 eV. The atoms then move, by 9.5 amu^½ Å in mass-weighted distance, and give 0.66 eV to phonons, so the emission peaks at 0.93 eV. Of that relaxation, 0.12 eV is the correction for the cell's size, mostly for the ions' polarisation beyond it. The motion and its forces are only those within the cell. By the forces that set off that motion, the phonons' mean energy is 17 meV, and so the Huang–Rhys factor is 40. That makes the band 0.25 eV wide at half its height in the cold, and 0.44 eV at 300 K. The two states' parabolas cross 0.33 eV up, which is the classical barrier to capture without light. Any error in HSE06's gap passes into these energies. This capture is at the level (0/−1), 1.59 eV above the valence-band top and 0.54 eV below the conduction-band bottom. That isn't among the levels above, since the state at a charge of 0 misses being stable by 0.06 eV where it comes nearest. In that state, with one unpaired electron and 62% of the atoms' spin on one Sb, it has 1 Sb at 2.09 Å and 1 In at 2.34 Å, where S had 2 Sb at 2.56 Å and 1 In at 2.63 Å (of which 1 Sb is now 3.07 Å away), and lies 0.7 Å off the site. Stiff modes rule the phonons' mean energy, so the Huang–Rhys factor is a lower bound. In our tests in GaN, this method's emission peaks were 0.15 to 0.9 eV too low.", "The levels on the other sites are only for information, and are from r²SCAN+rVV10's energies in the first supercell, counted from HSE06's valence-band top. On S1 it costs 0.55 eV less in mid-gap, and has (+1/0) shallow, under 0.01 eV from the conduction-band bottom by a hydrogen-like model. On S2 it costs 0.13 eV less in mid-gap, and has (+1/0) at 1.85 eV; (0/−1) unsettled at 1.95 eV.", "F₂ is taken as no richer than at 1000 K and 1 bar, and all else is at 0 K. With the Fermi level less than 0.62 eV above the valence-band top its energy is below zero, so it would form until it had pushed the Fermi level back.", "The remaining notes are on the crystal's structure and ground state.", "Learned potentials relaxed some other structures of this formula and put them higher, and DFT didn't calculate them, so one may still be lower."]}, "run_times": {"this_property": ["Our DFT code, r²SCAN single point, 2 runs (20 atoms): 11 s (20 k-points) and 27 s (84 k-points) on 4 vCPUs (AMD EPYC).", "Our DFT code, r²SCAN single point with band energies, 2 runs (20 atoms, 20 k-points): 8 s (bands at 24 k-points) and 14 s (bands at 67 k-points) on 16 vCPUs (AMD EPYC).", "Our DFT code, r²SCAN single point with band energies (20 atoms, 48 k-points, bands at 4 k-points): 20 s on 4 vCPUs (AMD EPYC).", "Our DFT code, HSE06 single point with band energies (20 atoms, 24 k-points, bands at 7 k-points): 4.7 min on 16 vCPUs (AMD EPYC).", "Our DFT code, r²SCAN DFPT Γ-point phonons, permittivity and Born charges with their ground state (20 atoms, 36 k-points, further k-points of its own for the field's response): 95 s on 16 vCPUs (AMD EPYC).", "pydefect, finite-size charge corrections, 52 runs: 2 to 5 s each on 4 vCPUs (AMD EPYC), summing to 2.4 min.", "Its runs, timed or not, include those on the perfect crystal, and any on an element, but not those behind its hull of competing phases."]}}